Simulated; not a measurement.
{"formula": "MgMoB4", "space_group": "Immm", "property": "electric field gradients and quadrupole couplings", "method": {"name": "r²SCAN", "program": "dft", "known_error": "In our tests on 74 crystals, 83 quadrupole couplings of various elements lay typically 10% from the measured ones, and within 25% four times in five, though small ones can be far off."}, "notes": ["The gradients are for atoms at rest. Vzz is the tensor's principal value of largest size. A coupling is the size of eQVzz/h, for the isotope's tabulated quadrupole moment Q (Stone, IAEA, INDC(NDS)-0833, 2021)."], "caution": "Some of these results are doubtful; see the notes after them.", "values": {"sites": {"Mg": {"Vzz_1e21_V_per_m2": 0.65, "asymmetry": 0.68, "isotope": "25Mg", "quadrupole_coupling_size_MHz": 3.11, "highest_NQR_line_MHz": 0.866}, "Mo": {"Vzz_1e21_V_per_m2": 3.98, "asymmetry": 0.98, "isotope": "95Mo", "quadrupole_coupling_size_MHz": 2.12, "highest_NQR_line_MHz": 0.561}, "B": {"Vzz_1e21_V_per_m2": 0.92, "asymmetry": 0.94, "Vzz_axis": "at 80° to its shortest bond (to B)", "isotope": "11B", "quadrupole_coupling_size_MHz": 0.898, "highest_NQR_line_MHz": 0.511}}}, "structure": {"cell": {"a": 3.025, "b": 5.269, "c": 6.644}, "sites": [["Mg", "2a", 0, 0, 0], ["Mo", "2c", 0.5, 0.5, 0], ["B", "8l", 0, 0.3381, 0.2519]], "relaxed_in": "r²SCAN", "starting_structure": "a calculated one from the Open Quantum Materials Database"}, "ground_state": {"method": "r²SCAN", "program": "dft", "energy_above_hull_meV_per_atom": 0, "magnetic_order": "none"}, "notes_on_the_results": {"notes": ["By Löwdin's projections, B's p orbital along the axis of Vzz holds 0.92 electrons, and the two across it 0.92 each on average. These counts move charge from anions to cations, so they compare only between sites with like neighbours, and to about 0.03 electron. In our tests an imbalance of under 0.2 electron followed the gradient poorly.", "At Mg and Mo, a coarser mesh of k-points may change the gradient by up to a quarter, or by 0.04 × 10²¹ V/m² where it is small.", "Where the asymmetry is near 1, Vzz's sign and axis say little."]}, "run_times": {"this_property": ["r²SCAN single point with electric field gradients (6 atoms, 7,776 k-points): 9 s on 16 vCPUs (AMD EPYC).", "r²SCAN single point with electric field gradients (6 atoms, 3,600 k-points): 15 s on 4 vCPUs (AMD EPYC).", "r²SCAN single point (6 atoms, 1,728 k-points): 13 s on 4 vCPUs (AMD EPYC).", "Together these used 4.3 vCPU-minutes."]}}